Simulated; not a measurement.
{"formula": "Cr3O8", "space_group": "Pnnm", "property": "band gap", "method": {"name": "HSE06, without phonons or spin–orbit coupling", "program": "dft", "known_error": "In our tests on 44 magnetic insulators of 3d metals, HSE06 missed the measured gap, mostly an edge of absorption, by 0.7 eV on average, and was usually too wide."}, "notes": ["HSE06 can hold up moments and open a false gap in a compound that is really a metal, as many with one d electron or a mixed valence are.", "The remaining notes are on the crystal's structure and ground state.", "r²SCAN+U can choose the wrong magnetic order, or give one to a crystal that really has none."], "values": {"band_gap_eV": 1.54, "gap_type": "direct", "valence_top_at": "Γ", "conduction_bottom_at": "Γ", "least_direct_gap_eV": 1.54, "sizes_of_the_largest_moments_within_atomic_spheres_μB": {"Cr": 1.67}}, "structure": {"cell": {"a": 7.147, "b": 7.988, "c": 5.355}, "sites": [["Cr", "2a", 0, 0, 0], ["Cr", "4g", 0.3042, 0.3195, 0], ["O", "4g", 0.0971, 0.2259, 0], ["O", "4g", 0.4636, 0.1876, 0], ["O", "8h", 0.1743, 0.943, 0.246]], "relaxed_in": "r²SCAN+U (U = 1 eV on Cr)", "starting_structure": "a calculated one from the Alexandria database"}, "ground_state": {"method": "r²SCAN+U", "program": "dft", "energy_above_hull_meV_per_atom": 54, "band_gap_eV": 0.36, "magnetic_order": "ferromagnetic"}, "notes_on_the_results": {"notes": ["Both edges belong to the majority spin."]}, "run_times": {"this_property": ["HSE06 single point with band energies (22 atoms, 36 k-points, bands at 10 k-points, spin-polarised): 57 s on 16 vCPUs (AMD EPYC)."]}}